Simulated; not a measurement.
{"formula": "Ba2SrAs4", "space_group": "Fdd2", "property": "point defect", "of": {"defect": "S on As's site", "site": ["As", "16b", 0.0943, 0.3287, 0.9967]}, "method": {"name": "DD-RSH-CAM supercell at one k-point, with the atoms held where r²SCAN+rVV10 left them after a search in PBEsol, and corrected for its size", "program": "VASP 6.6.1, with our DFT code for the band gap and the permittivities, and pydefect 0.10.1 for the correction", "known_error": "Seventeen donors' levels were 0.19 eV from measured ones on average, but the six deeper than 0.1 eV were 0.4 off and the worst 1.7."}, "notes": ["Charges from +1 to −1 were calculated, in a supercell of 56 atoms whose images lie 12.2 Å apart. There, at one mean-value k-point, away from Γ, VASP relaxed eleven defect structures with PBEsol, and then, with r²SCAN+rVV10, the best at each charge that the defect held. A relaxation stops, often at its first step in the second functional, once it is predicted to gain under 4 meV more in the first or 8 meV in the second, and that gain is counted. One that runs out of steps may have up to 50 meV left. The size correction (after Kumagai and Oba) uses a static permittivity of 13.5 to 18.7 by axis. Of two sites it is on the one that is lowest at a charge of +1, by 0.78 eV in PBEsol. Its other charges were started only there, and on another site its levels may differ.", "Only the nearest neighbours are listed, so longer bonds may be left out."], "caution": "Some of these results are doubtful; see the notes after them.", "structure": {"cell": {"a": 15.409, "b": 18.753, "c": 6.078}, "sites": [["Ba", "16b", -0.0008, 0.168, 0], ["Sr", "8a", 0, 0, 0.5172], ["As", "16b", 0.0819, 0, 0.0145], ["As", "16b", 0.0943, 0.3287, 0.9967]], "relaxed_in": "r²SCAN+rVV10", "starting_structure": "a calculated one, made by putting other elements into a structure from the Materials Project or the Crystallography Open Database and relaxing it with the learned potential PET-OMat"}, "values": {"host_band_gap_eV": 1.26, "stable_charges": null, "transition_levels": [{"charges": "+1/-1", "above_valence_band_eV": null, "below_conduction_band_eV": null}]}, "ground_state": {"method": "r²SCAN+rVV10", "program": "our DFT code", "energy_above_hull_meV_per_atom": 7, "magnetic_order": "none"}, "notes_on_the_results": {"notes": ["VASP then ran DD-RSH-CAM on two of the defect's structures and on the perfect cell, with the atoms held. Those are the states that were stable in r²SCAN or might become so, and the hybrid hasn't tested any other charge. The valence-band top is the perfect cell's highest level, moved by r²SCAN's step from its k-point to the true top, and the gap of 1.3 eV is DD-RSH-CAM's by our DFT code. DD-RSH-CAM's share of exact exchange falls from 100% at short range to 11% at long range, which is the inverse of the crystal's electronic permittivity, and is half way between at 0.4 Å.", "As the Fermi level rises through the gap, the defect's charge seems to go from +1 to −1. (+1/−1) isn't settled: at a charge of 0, not every starting structure settled in the search for a distortion that traps its electron. Whatever that state's energy, the charges +1 and −1 cross 0.73 eV above the valence-band top and 0.53 eV below the conduction-band bottom, so the donor level is at least that deep. The charge of −1 may not be stable at all, since the state at a charge of 0 may lie lower.", "Counting from the valence-band top, the study from r²SCAN+rVV10's energies, in HSE06's gap of 1.2 eV, has (+1/−1) unsettled at 0.60 eV.", "At a charge of +1, it has 1 As at 2.41 Å, where As had 1 As at 2.47 Å. At a charge of −1, it has 2 Sr at 2.98 to 3.17 Å, 4 Ba at 3.06 to 3.47 Å and 1 As at 3.51 Å, where As had 1 As at 2.47 Å, 1 Sr at 3.14 Å and 3 Ba at 3.32 to 3.38 Å, and lies 0.6 Å off the site.", "Not every starting structure settled in the search for a distortion that traps an electron at a charge of +1, so a lower state at a charge of 0 may have been missed.", "The remaining notes are on the crystal's structure and ground state.", "At its size, the gap in r²SCAN+rVV10 is typically 20 to 40% too narrow, by our tests, and can be under half the real one."]}, "run_times": {"this_property": ["Our DFT code, r²SCAN DFPT permittivity and Born charges with their ground state (14 atoms, 96 k-points, further k-points of its own for the field's response): 2.0 min on 16 vCPUs (Intel Xeon).", "Our DFT code, RPA@r²SCAN dielectric matrix at one q-point with its ground state (14 atoms, 3 k-points, 1,832 empty bands, 150 eV screening cutoff): 91 s on 16 vCPUs (AMD EPYC).", "Our DFT code, DD-RSH-CAM single point (14 atoms, 45 k-points): 4.1 min on 16 vCPUs (Intel Xeon).", "Our DFT code, DD-RSH-CAM's screened stand-in single point with band energies (14 atoms, 45 k-points, bands at 2 k-points): 4.4 min on 16 vCPUs (Intel Xeon).", "Our DFT code, r²SCAN single point, 2 runs (14 atoms): 17 s (24 k-points) and 42 s (96 k-points) on 4 vCPUs (AMD EPYC).", "Our DFT code, r²SCAN single point with band energies (14 atoms, 48 k-points, bands at 88 k-points): 30 s on 16 vCPUs (AMD EPYC).", "Our DFT code, r²SCAN single point with band energies (14 atoms, 48 k-points, bands at 4 k-points): 28 s on 4 vCPUs (AMD EPYC).", "Our DFT code, HSE06 single point with band energies (14 atoms, 45 k-points, bands at 2 k-points): 4.7 min on 16 vCPUs (AMD EPYC).", "Our DFT code, r²SCAN single point with band energies (14 atoms, 75 k-points, bands at 4 k-points): 45 s on 4 vCPUs (Intel Xeon).", "Our DFT code, r²SCAN DFPT Γ-point phonons, permittivity and Born charges with their ground state (14 atoms, 48 k-points, further k-points of its own for the field's response): 2.4 min on 16 vCPUs (AMD EPYC).", "pydefect, finite-size charge corrections, 26 runs: 1 to 3 s each on 4 vCPUs, summing to 64 s.", "Its runs, timed or not, include those on the perfect crystal, and the semilocal search for the defect's structures."]}}